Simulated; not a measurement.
{"formula": "SrPuN2", "space_group": "P6_3/mmc", "property": "orbital make-up of the electronic states", "method": {"name": "r²SCAN, with Löwdin's projections of the states", "program": "our DFT code", "known_error": "In our tests on 61 crystals, our DFT code and VASP agreed within 0.05 eV on a centre and 1 point on a share nine times in ten, but another choice of orbitals often changes a share by 10 to 60% of itself, and typically moves a centre by 0.1 eV, or by 0.3 for an early metal's d and 0.7 for a metal's p."}, "notes": ["Our DFT code projects the states on free atoms' orbitals, made orthogonal by Löwdin's method, and our own script averages over energy, so counts and shares are approximate.", "A shell's centre is the mean energy of the middle 80% of its filled states, over all its element's atoms, and its marks are the means around their 10% and 90% points. Its count includes its share of the bonds, so a formally empty shell has one too.", "What a shell has below the lowest energy that is counted, as in the 2s bands of N, O and F, is left out, so its count can be short.", "Energies are from the valence-band top, and states are counted down to −12 eV. A shell may have gaps between its marks, so its centre is a mean and needn't be a level. Weight in a distant band can pull a mark far out, and the centre too.", "In reality the 5f states of Pu are much changed by spin–orbit coupling and by correlation, which are left out, so their figures are only a rough guide.", "The shares of the highest filled and the lowest empty state are means over any states that are degenerate with them. Those within 0.3 eV can differ, since a flatter band nearby can outweigh that state.", "The rest of the states lies in shells that aren't named, such as most elements' outer s, or in no orbital, as between the atoms. Most metals' empty p shells aren't projected on, so their neighbours' counts and shares take in part of that weight.", "The empty d shell of Sr is projected on for the shares, and not for the counts.", "The d shells of Sr and Pu are wide enough to take in part of the neighbours' states, so their weight in the filled states can be too high.", "The remaining notes are on the crystal's structure and ground state.", "A partly filled 5f shell has several states in r²SCAN, and a calculation can end in one that is up to 0.1 eV per atom above the lowest, with another gap and another ranking of the magnetic orders.", "r²SCAN puts the filled 5f levels of plutonium too high and the empty ones too low, so the real gap may be much wider than r²SCAN's.", "With spin–orbit coupling a gap in r²SCAN is usually too narrow, so it needn't be nearer the real one than the gap without.", "r²SCAN can choose the wrong magnetic order, or give one to a crystal that really has none."], "caution": "The crystal's structure or ground state is in some doubt; see the notes after the results.", "values": {"filled_shells": {"Pu 6d": {"electrons_per_atom": 1.7, "centre_eV": -2.81, "lower_mark_eV": -3.9, "upper_mark_eV": -1.3}, "Pu 5f": {"electrons_per_atom": 5.0, "centre_eV": -1.23, "lower_mark_eV": -2.6, "upper_mark_eV": -0.5}, "N 2p": {"electrons_per_atom": 4.1, "centre_eV": -2.47, "lower_mark_eV": -3.6, "upper_mark_eV": -1.3}}, "shares_within_0.3_eV_of_the_valence_band_top_percent": {"Pu 5f": 71, "N 2p": 17, "Sr 4d": 6, "Pu 6d": 3, "the rest": 3}, "shares_within_0.3_eV_of_the_conduction_band_bottom_percent": {"Pu 5f": 77, "Sr 4d": 10, "Pu 6d": 6, "N 2p": 5, "the rest": 1}, "shares_of_the_highest_filled_state_percent": {"Pu 5f": 83, "N 2p": 15, "the rest": 2}, "shares_of_the_lowest_empty_state_percent": {"Sr 4d": 53, "Pu 6d": 42, "N 2p": 1, "the rest": 3}, "other_spins_edge_below_the_valence_band_top_eV": 1.03, "other_spins_edge_above_the_conduction_band_bottom_eV": 0.49, "top_and_bottom_have_opposite_spins": false}, "structure": {"cell": {"a": 3.578, "c": 11.875}, "sites": [["Sr", "2c", "1/3", "2/3", 0.25], ["Pu", "2a", 0, 0, 0], ["N", "4f", "1/3", "2/3", 0.6]], "relaxed_in": "r²SCAN", "starting_structure": "a calculated one from the Alexandria database"}, "ground_state": {"method": "r²SCAN", "program": "our DFT code", "energy_above_hull_meV_per_atom": 8, "magnetic_order": "ferromagnetic"}, "notes_on_the_results": {"notes": ["The remaining notes are on the crystal's structure and ground state.", "The crystal lies 8 meV per atom above another structure of this formula, one built by analogy with a form of SrCeN₂, in space group R-3m.", "The ground state's moments on plutonium are the spins alone, without the orbital moments that spin–orbit coupling brings. The real moments on plutonium, and their order, may be quite different, or they may vanish.", "The gap depends on the magnetic order: on the k-points of the final runs in r²SCAN, an order with opposed spins at +4.3 meV per Pu has a gap about 0.3 eV wider than the given order's."]}, "run_times": {"this_property": ["Our DFT code, r²SCAN single point with density of states, 2 runs (8 atoms, 300 k-points, 1,620-point k-mesh for the density of states, spin-polarised): 25 to 27 s each on 16 vCPUs (Intel Xeon).", "Of these, the runs added for the analysis of the shells (methods run: r²SCAN) used 6.7 vCPU-minutes.", "Of these, the runs added for the analysis of the band edges (methods run: r²SCAN) used 7.2 vCPU-minutes.", "A calculation may also rest on runs that weren't added for it."]}}